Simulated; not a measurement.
{"material": "amorphous Ti₇₇Nb₁₆Ta₇ oxide", "family": "optical oxide films and glasses", "design": {"base": "Ti", "second": "Ta", "second_percent": 7, "third": "Nb", "third_percent": 16, "fourth": null, "fourth_percent": 0}, "nominal_atomic_percent": {"Nb": 5.14, "O": 67.9, "Ta": 2.25, "Ti": 24.72}, "method": "One cell of this glass, which learned potentials quenched from the melt and DFT then relaxed. One cell's values scatter about the glass's. Springs kept the hot anions from pairing. So fast a quench leaves more disorder than a real glass has, and the composition may really crystallise or unmix. VASP then calculated the cells in r²SCAN+rVV10 at one k-point, without spin. A cell counts as relaxed if no force is over 0.15 eV/Å. A learned potential proposes how the ions follow a strain or a field, and directions in which it slides are pinned. That can leave one cell's modulus a fifth too high. The moduli are Voigt's averages, an upper bound. Neighbours are counted within 1.32 times the cation's usual distance to its three nearest anions, and their means are over the cations. The mean bond length averages each kind of bond's median. The formation energy is from the elements' crystals and molecules, whose runs had their own cutoff and k-meshes, with no correction. The electrons' responses are plain r²SCAN's. The spectrum is of independent electrons on a finer mesh, with the empty bands raised by HSE06's shift. Tauc's line is fitted where α is 30,000 to 200,000 per cm, and no gap is given where it ends well below the cells' lowest transitions. The index is at 633 nm, from ε∞ in a finite field, with that spectrum's dispersion.", "check_against_measurements": {"summary": "Against measurements on dense films and bulk glasses of oxides and oxynitrides, this method's mean error, and its root-mean-square error in a change, were: density 1% low and 5% (45 cases); Young's modulus 18% low and 21% (29 cases); index 1% high and 3% (34 cases); dielectric constant κ 3% low and 37% (76 cases); Tauc gap 13% low and 23% (31 cases, and 1 with no value). Over amorphous materials of all sorts, they were 1% high and 2% for 50 bond lengths, and 1% high and 13% for 53 coordination numbers. No formation energy or thermal conductivity was compared.", "properties": {"density": {"bar": "met", "least_change_taken_as_resolved": "12%"}, "Young's modulus": {"bar": "missed, with an error in a change of 21% (23% among films), against a bar of 11% and 64% for predicting no change", "least_change_taken_as_resolved": "26%"}, "refractive index": {"bar": "missed, with an error in a change of 4.1% among films, against a bar of 3.5% and 19% for predicting no change", "least_change_taken_as_resolved": "7%"}, "dielectric constant κ": {"bar": "missed, with an error in a change of 37% (45% among films), against a bar of 15% and 90% for predicting no change", "least_change_taken_as_resolved": "57%"}, "Tauc gap": {"bar": "missed, with an error in a change of 23%, against a bar of 9% and 39% for predicting no change", "least_change_taken_as_resolved": "26%"}, "mean bond length": {"bar": "missed, with an error in a change of 2.7% among films, against a bar of 2% and 22% for predicting no change", "least_change_taken_as_resolved": "4%"}, "mean coordination number": {"bar": "missed, with an error in a change of 13% (15% among films), against a bar of 10% and 69% for predicting no change", "least_change_taken_as_resolved": "17%"}}}, "atoms_in_the_cell": {"Nb": 4, "O": 65, "Ta": 2, "Ti": 25}, "density_g_per_cm3": 4.173, "youngs_modulus_gpa": 100.371, "mean_coordination": 5.484, "mean_bond_length_angstrom": 1.935, "formation_energy_ev_per_atom": -3.199, "static_dielectric_constant": 23.014, "refractive_index": 2.304, "tauc_gap_ev": 4.175, "bulk_modulus_gpa": 81.435, "shear_modulus_gpa": 38.766, "electronic_dielectric_constant": 5.006, "hse06_gap_between_levels_at_gamma_ev": 4.253, "failures": [], "structure_from_the_learned_potential": {"cubic_cell_side_angstrom": 10.528, "positions_angstrom": {"Nb": [[8.007, 5.708, 1.846], [0.153, 0.168, 2.781], [6.389, 4.23, 8.071], [2.608, 10.324, 8.107]], "O": [[1.877, 5.926, 9.07], [10.012, 7.586, 10.337], [4.958, 7.786, 10.243], [3.597, 2.651, 2.441], [1.76, 6.637, 6.556], [9.383, 7.13, 2.464], [9.867, 9.443, 3.834], [6.866, 1.033, 2.606], [8.533, 3.547, 5.012], [1.588, 0.974, 1.218], [7.297, 0.208, 7.758], [7.732, 6.059, 3.945], [0.871, 3.264, 2.343], [0.441, 2.492, 5.116], [1.914, 0.272, 3.653], [6.685, 6.119, 8.873], [6.23, 5.107, 1.607], [3.341, 3.399, 7.777], [3.789, 5.8, 0.452], [4.475, 0.086, 3.847], [1.036, 5.629, 1.095], [3.654, 0.899, 9.134], [10.504, 8.572, 7.749], [0.392, 5.085, 4.228], [1.986, 1.075, 6.752], [0.169, 9.397, 1.47], [7.319, 7.085, 0.608], [2.195, 8.106, 0.411], [6.226, 3.203, 6.403], [8.512, 7.388, 6.219], [6.03, 8.953, 2.373], [4.107, 6.175, 7.734], [2.748, 4.521, 5.486], [9.494, 0.012, 6.32], [7.506, 2.368, 0.311], [9.167, 0.453, 9.365], [4.108, 10.425, 1.11], [5.56, 8.207, 6.668], [1.123, 10.493, 9.16], [3.178, 8.534, 8.414], [9.594, 1.11, 1.276], [0.915, 4.061, 7.277], [3.31, 2.226, 4.986], [5.246, 4.243, 9.649], [0.124, 2.772, 9.674], [2.809, 3.287, 0.004], [6.715, 5.547, 6.516], [0.068, 7.352, 5.078], [5.903, 2.14, 8.597], [9.594, 5.793, 8.157], [8.922, 5.205, 0.291], [7.99, 8.279, 8.527], [5.572, 4.085, 4.029], [1.6, 7.464, 3.077], [9.353, 2.436, 7.203], [3.611, 7.021, 4.912], [7.435, 8.978, 4.457], [2.746, 9.322, 6.142], [4.611, 0.454, 6.536], [8.61, 3.859, 2.492], [6.617, 10.297, 10.385], [9.39, 1.521, 3.599], [2.874, 5.09, 3.048], [7.195, 1.033, 5.253], [7.994, 3.816, 8.681]], "Ta": [[0.686, 7.498, 1.406], [8.869, 7.776, 4.294]], "Ti": [[10.412, 7.034, 6.951], [3.248, 0.31, 5.202], [0.263, 1.13, 10.341], [6.934, 7.301, 7.307], [9.065, 9.805, 7.933], [5.438, 9.253, 0.734], [2.148, 4.276, 1.496], [6.329, 10.237, 3.676], [1.872, 6.332, 4.487], [10.213, 3.603, 3.708], [3.109, 7.124, 9.792], [1.885, 2.847, 6.139], [3.974, 2.758, 9.324], [9.908, 3.743, 8.282], [2.556, 5.21, 7.587], [5.578, 5.935, 0.104], [8.658, 6.724, 9.71], [7.307, 1.109, 9.514], [9.055, 1.598, 5.563], [8.163, 2.101, 1.943], [3.767, 7.696, 6.535], [3.132, 0.903, 2.225], [3.811, 3.776, 3.991], [6.152, 1.297, 6.761], [7.045, 4.54, 4.973]]}}, "structure_relaxed_by_dft": {"cubic_cell_side_angstrom": 10.573, "positions_angstrom": {"Nb": [[8.068, 5.709, 1.843], [0.138, 0.153, 2.823], [6.438, 4.255, 8.111], [2.535, 10.325, 8.14]], "O": [[1.922, 5.931, 9.131], [10.092, 7.612, 10.382], [4.977, 7.79, 10.282], [3.596, 2.703, 2.444], [1.734, 6.64, 6.603], [9.442, 7.154, 2.474], [9.847, 9.487, 3.867], [6.906, 1.013, 2.637], [8.58, 3.579, 5.015], [1.556, 1.026, 1.235], [7.357, 0.206, 7.781], [7.783, 6.075, 3.951], [0.881, 3.321, 2.339], [0.443, 2.518, 5.161], [1.902, 0.288, 3.663], [6.719, 6.144, 8.922], [6.291, 5.08, 1.586], [3.352, 3.395, 7.806], [3.818, 5.804, 0.492], [4.446, 0.094, 3.782], [1.084, 5.662, 1.099], [3.66, 0.866, 9.064], [0.007, 8.632, 7.756], [0.433, 5.073, 4.281], [2.038, 1.07, 6.775], [0.214, 9.429, 1.509], [7.389, 7.091, 0.623], [2.229, 8.136, 0.448], [6.31, 3.233, 6.436], [8.536, 7.496, 6.245], [5.972, 9.012, 2.301], [4.122, 6.167, 7.731], [2.766, 4.53, 5.528], [9.581, 0.066, 6.397], [7.539, 2.332, 0.328], [9.172, 0.451, 9.43], [4.047, 10.531, 1.07], [5.576, 8.234, 6.755], [1.075, 10.561, 9.22], [3.148, 8.535, 8.463], [9.595, 1.045, 1.304], [0.93, 4.046, 7.34], [3.287, 2.234, 4.97], [5.247, 4.263, 9.656], [0.084, 2.788, 9.742], [2.844, 3.271, 10.56], [6.797, 5.578, 6.559], [0.04, 7.348, 5.085], [5.937, 2.151, 8.621], [9.633, 5.831, 8.175], [9.003, 5.23, 0.291], [8.052, 8.304, 8.582], [5.581, 4.131, 4.076], [1.597, 7.468, 3.104], [9.38, 2.498, 7.239], [3.606, 7.048, 4.967], [7.38, 8.966, 4.421], [2.795, 9.374, 6.194], [4.729, 0.479, 6.415], [8.666, 3.862, 2.485], [6.554, 10.344, 10.38], [9.464, 1.564, 3.611], [2.879, 5.114, 3.076], [7.308, 1.061, 5.285], [8.03, 3.837, 8.754]], "Ta": [[0.689, 7.523, 1.425], [8.88, 7.802, 4.303]], "Ti": [[10.442, 7.085, 6.967], [3.295, 0.319, 5.223], [0.228, 1.148, 10.417], [6.977, 7.335, 7.363], [9.116, 9.863, 7.982], [5.344, 9.332, 0.68], [2.197, 4.3, 1.488], [6.302, 10.233, 3.635], [1.86, 6.346, 4.52], [10.271, 3.609, 3.71], [3.118, 7.149, 9.866], [1.906, 2.855, 6.168], [3.994, 2.735, 9.343], [9.953, 3.783, 8.336], [2.563, 5.217, 7.628], [5.597, 5.928, 0.116], [8.715, 6.764, 9.772], [7.316, 1.107, 9.55], [9.132, 1.639, 5.598], [8.2, 2.09, 1.968], [3.786, 7.718, 6.587], [3.105, 0.951, 2.239], [3.819, 3.81, 4.014], [6.248, 1.32, 6.756], [7.086, 4.562, 5.002]]}}, "run_times": ["melt and quench on the learned potential PET-MAD-S 1.6 (with VASP's single points, to correct its pressure), 6 runs (96 to 103 atoms): 6,161 to 8,961 s each on 4 vCPUs (AMD EPYC).", "r²SCAN+rVV10 relaxation in VASP, 6 runs (96 to 103 atoms): 863 to 6,653 s each on 16 vCPUs (AMD EPYC, Intel Xeon).", "r²SCAN response to a field in VASP, 4 runs (96 to 103 atoms): 1,338 to 2,291 s each on 16 vCPUs (AMD EPYC, Intel Xeon).", "r²SCAN+rVV10 force constants in VASP, 4 runs (96 to 103 atoms): 656 to 1,496 s each on 16 vCPUs (AMD EPYC, Intel Xeon).", "r²SCAN+rVV10 elastic constants in VASP, 6 runs (96 to 103 atoms): 1,145 to 3,691 s each on 16 vCPUs (AMD EPYC, Intel Xeon).", "HSE06 levels in VASP, 4 runs (96 to 103 atoms): 210 to 560 s each on 16 vCPUs (AMD EPYC).", "r²SCAN optical spectrum in VASP, 4 runs (96 to 103 atoms): 704 to 944 s each on 16 vCPUs (AMD EPYC, Intel Xeon)."]}